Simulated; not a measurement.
{"formula": "C10H13CuN3O7", "space_group": "P-1", "property": "refractive index and optical absorption", "method": {"name": "r²SCAN+rVV10 by independent particles, moved to HSE06's gap, without excitons, local fields, phonons or spin–orbit coupling", "program": "dft", "known_error": "We have no test on magnets, and in our tests on 54 other crystals with direct gaps over 1.2 eV, it missed the refractive index measured below the gap by 3% on average."}, "notes": ["In a magnet one shift for all transitions is crude, and those within an ion's own shell, which colour many such crystals, are missing. Local fields, which are strong in a molecule or a molecular ion, would lower the index most along its bonds, and can halve the birefringence, though they hardly changed a carbonate's.", "The onsets share the error of HSE06's gap. In our tests on nine magnetic oxides of copper, HSE06's gap was always wider than the measured one, by 1.4 eV on average.", "Coordinates of k are in the reciprocal axes of the conventional cell.", "The remaining notes are on the crystal's structure and ground state.", "r²SCAN binds monovalent Cu in oxides too weakly against divalent Cu and the metal, by about 0.1 eV for each Cu atom in our test against measurement. So it makes Cu₂O unstable against CuO and Cu, though the real one is stable.", "Without a U, the gap in r²SCAN+rVV10 of a compound with moments on an open d shell can be several times too narrow.", "r²SCAN+rVV10 can choose the wrong magnetic order, or give one to a crystal that really has none."], "caution": "Some of these results are doubtful; see the notes after them.", "structure": {"cell": {"a": 6.865, "b": 9.575, "c": 10.082, "alpha": 79.51, "beta": 81.12, "gamma": 72.33}, "sites": [["N", "2i", 0.076, 0.1921, 0.0398], ["N", "2i", 0.0775, 0.2141, 0.8187], ["N", "2i", 0.3035, 0.9462, 0.7873], ["H", "2i", 0.102, 0.1467, 0.1394], ["H", "2i", 0.0978, 0.5588, 0.2134], ["H", "2i", 0.1054, 0.5895, 0.9318], ["H", "2i", 0.179, 0.553, 0.4369], ["H", "2i", 0.2754, 0.5218, 0.6985], ["H", "2i", 0.3105, 0.3857, 0.4632], ["H", "2i", 0.3343, 0.8961, 0.1243], ["H", "2i", 0.3883, 0.3998, 0.171], ["H", "2i", 0.4247, 0.2946, 0.643], ["H", "2i", 0.4412, 0.7973, 0.6538], ["H", "2i", 0.4435, 0.3491, 0.9282], ["H", "2i", 0.4437, 0.8458, 0.4302], ["H", "2i", 0.5156, 0.4754, 0.6756], ["Cu", "2i", 0.1645, 0.1168, 0.6558], ["C", "2i", 0.0093, 0.234, 0.4123], ["C", "2i", 0.0313, 0.653, 0.1413], ["C", "2i", 0.0339, 0.6662, 0.0029], ["C", "2i", 0.1429, 0.1225, 0.9297], ["C", "2i", 0.1536, 0.0776, 0.396], ["C", "2i", 0.2729, 0.9745, 0.9169], ["C", "2i", 0.3623, 0.8703, 0.0215], ["C", "2i", 0.4226, 0.8143, 0.7588], ["C", "2i", 0.4827, 0.295, 0.1422], ["C", "2i", 0.4863, 0.7334, 0.9908], ["O", "2i", 0.0156, 0.733, 0.4675], ["O", "2i", 0.0702, 0.6871, 0.687], ["O", "2i", 0.1825, 0.0308, 0.2863], ["O", "2i", 0.2344, 0.0036, 0.5029], ["O", "2i", 0.2727, 0.471, 0.3932], ["O", "2i", 0.3973, 0.4387, 0.718], ["O", "2i", 0.4203, 0.2236, 0.583]], "relaxed_in": "r²SCAN+rVV10", "starting_structure": "a measured one from the Crystallography Open Database"}, "values": {"refractive_index_at_long_wavelengths": 1.73, "electronic_permittivity": 2.98, "refractive_index_at_589_nm": 1.77, "refractive_index_at_589_nm_by_polarisation": {"at 22° from a": 1.49, "at 5° from c": 1.86, "at 37° from b": 1.93}, "birefringence_at_long_wavelengths": 0.391, "birefringence_at_589_nm": 0.444, "abbe_number": 23, "onset_of_direct_absorption_at_1_per_μm_eV": 4.29, "onset_above_band_gap_eV": 0.64, "onset_of_direct_absorption_at_10_per_μm_eV": 4.61, "direct_absorption_at_589_nm_per_μm": 0, "efficiency_of_an_ideal_solar_cell_0.5_μm_thick_by_direct_absorption_percent": 0.1}, "ground_state": {"method": "r²SCAN+rVV10", "program": "dft", "energy_above_hull_meV_per_atom": 161, "magnetic_order": "ferromagnetic", "kind_of_order_is_decided_in_this_method": false}, "notes_on_the_results": {"notes": ["Every transition is moved up by 1.59 eV, which makes the least direct gap 3.66 eV, as in HSE06. That is also its band gap, to within 0.02 eV.", "The transition across r²SCAN+rVV10's least direct gap, at a point near k = (0.24, 0.52, −0.23), is forbidden or nearly so: its Kane energy 2|p|²/m is under 0.01 eV. The first transition at that point whose mean Kane energy is 1 eV or more lies 1.03 eV higher.", "Direct absorption that is under 1 per μm, but can still matter in a thick piece, begins at the least direct gap of 3.66 eV.", "Some polarisation reaches 1 per μm at 3.73 eV, but from 3.77 to 4.26 eV none does, and only at 4.59 eV do they all. The first polarisation lies at 29° from b and the last at 18° from a, 73° apart. In between, the strongest absorption falls back to 0.00 per μm, at 4.16 eV.", "Up to 11 eV, the mean ε₂, smoothed by 0.1 eV, has 5 peaks, of which the lowest in energy and the most prominent are 3.9 at 4.9 eV, 2.1 at 5.6 eV, 2.8 at 7.3 eV and 1.7 at 9.9 eV.", "A weaker band lies below the main absorption, and the onset at 1 per μm may be either's.", "The remaining notes are on the crystal's structure and ground state.", "Its volume ends 6% smaller than in the measured structure from which it began. The calculation leaves out thermal and zero-point expansion.", "The magnetic order is undecided, since the lowest states are too close to rank with confidence."]}, "run_times": {"this_property": ["HSE06 single point with band energies (68 atoms, 12 k-points, bands at 7 k-points, spin-polarised): 58 s on 32 vCPUs (Intel Xeon).", "r²SCAN+rVV10 single point with independent-particle optics (68 atoms, 72 k-points, 36-point k-mesh for the optics, 286 bands, k·p interpolation between the k-points, spin-polarised): 1.7 min on 16 vCPUs (AMD EPYC).", "r²SCAN+rVV10 single point with independent-particle optics (68 atoms, 72 k-points, 1 k-point for the optics, 87 empty bands, spin-polarised): 3.2 min on 16 vCPUs (Intel Xeon).", "Together these used 1.8 vCPU-hours."]}}